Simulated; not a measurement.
{"material": "amorphous B₅₆Ca₃₈Al₆ oxide", "family": "silicate glasses and oxynitrides", "design": {"base": "B", "second": "Al", "second_percent": 6, "third": "Ca", "third_percent": 38, "fourth": null, "fourth_percent": 0, "nitrogen": 0}, "nominal_atomic_percent": {"Al": 2.6, "B": 24.24, "Ca": 16.45, "O": 56.71}, "method": "One cell of this glass, which learned potentials quenched from the melt and DFT then relaxed. One cell's values scatter about the glass's. Springs kept the hot anions from pairing. So fast a quench leaves more disorder than a real glass has, and the composition may really crystallise or unmix. VASP then calculated the cells in r²SCAN+rVV10 at one k-point, without spin. A cell counts as relaxed if no force is over 0.15 eV/Å. A learned potential proposes how the ions follow a strain or a field, and directions in which it slides are pinned. That can leave one cell's modulus a fifth too high. The moduli are Voigt's averages, an upper bound. Neighbours are counted within 1.32 times the cation's usual distance to its three nearest anions, and their means are over the cations. The mean bond length averages each kind of bond's median. The formation energy is from the elements' crystals and molecules, whose runs had their own cutoff and k-meshes, with no correction. The electrons' responses are plain r²SCAN's. The spectrum is of independent electrons on a finer mesh, with the empty bands raised by HSE06's shift. Tauc's line is fitted where α is 30,000 to 200,000 per cm, and no gap is given where it ends well below the cells' lowest transitions. The index is at 633 nm, from ε∞ in a finite field, with that spectrum's dispersion.", "check_against_measurements": {"summary": "Against measurements on dense films and bulk glasses of oxides and oxynitrides, this method's mean error, and its root-mean-square error in a change, were: density 1% low and 5% (45 cases); Young's modulus 18% low and 21% (29 cases); index 1% high and 3% (34 cases); dielectric constant κ 3% low and 37% (76 cases); Tauc gap 13% low and 23% (31 cases, and 1 with no value). Over amorphous materials of all sorts, they were 1% high and 2% for 50 bond lengths, and 1% high and 13% for 53 coordination numbers. No formation energy or thermal conductivity was compared.", "properties": {"density": {"bar": "met", "least_change_taken_as_resolved": "12%"}, "Young's modulus": {"bar": "missed, with an error in a change of 21% (23% among films), against a bar of 11% and 64% for predicting no change", "least_change_taken_as_resolved": "26%"}, "refractive index": {"bar": "missed, with an error in a change of 4.1% among films, against a bar of 3.5% and 19% for predicting no change", "least_change_taken_as_resolved": "7%"}, "dielectric constant κ": {"bar": "missed, with an error in a change of 37% (45% among films), against a bar of 15% and 90% for predicting no change", "least_change_taken_as_resolved": "57%"}, "Tauc gap": {"bar": "missed, with an error in a change of 23%, against a bar of 9% and 39% for predicting no change", "least_change_taken_as_resolved": "26%"}, "mean bond length": {"bar": "missed, with an error in a change of 2.7% among films, against a bar of 2% and 22% for predicting no change", "least_change_taken_as_resolved": "4%"}, "mean coordination number": {"bar": "missed, with an error in a change of 13% (15% among films), against a bar of 10% and 69% for predicting no change", "least_change_taken_as_resolved": "17%"}}}, "atoms_in_the_cell": {"Al": 2, "B": 24, "Ca": 16, "O": 55}, "density_g_per_cm3": 2.702, "mean_coordination": 4.548, "mean_bond_length_angstrom": 1.967, "formation_energy_ev_per_atom": -2.945, "static_dielectric_constant": 9.412, "refractive_index": 1.645, "tauc_gap_ev": 6.837, "electronic_dielectric_constant": 2.665, "hse06_gap_between_levels_at_gamma_ev": 6.265, "failures": ["It gave no elastic constants. They came out unstable, which this method's noise can cause."], "structure_from_the_learned_potential": {"cubic_cell_side_angstrom": 10.462, "positions_angstrom": {"Al": [[9.86, 1.804, 3.839], [6.815, 1.211, 3.001]], "B": [[7.958, 7.174, 8.801], [7.167, 2.724, 9.869], [9.079, 3.169, 6.842], [5.868, 3.776, 4.088], [8.268, 8.376, 2.469], [5.115, 0.263, 8.491], [0.775, 2.741, 1.707], [2.076, 2.008, 5.16], [3.143, 9.002, 4.619], [2.216, 5.909, 9.351], [3.235, 1.062, 9.737], [9.468, 6.543, 3.262], [3.672, 6.896, 10.304], [3.685, 4.835, 7.69], [9.268, 4.614, 4.8], [2.532, 8.363, 2.471], [4.645, 5.617, 5.455], [0.107, 6.947, 8.462], [8.151, 10.243, 4.991], [6.967, 5.265, 9.86], [2.853, 4.105, 2.572], [5.539, 1.072, 0.36], [0.219, 9.508, 8.502], [2.87, 6.101, 3.565]], "Ca": [[9.444, 0.734, 0.768], [7.935, 0.214, 8.011], [2.696, 0.654, 2.254], [5.53, 6.157, 2.328], [1.141, 1.419, 7.682], [1.305, 4.589, 6.266], [9.865, 4.257, 9.46], [8.301, 4.025, 2.029], [6.664, 4.681, 6.999], [4.662, 1.45, 5.643], [3.808, 3.62, 10.392], [0.182, 7.625, 0.871], [10.262, 8.482, 5.568], [2.651, 8.156, 7.072], [6.114, 8.429, 5.103], [6.496, 8.787, 0.442]], "O": [[0.714, 2.127, 5.073], [2.637, 2.523, 6.329], [4.069, 9.358, 5.54], [6.847, 6.266, 8.909], [3.5, 9.046, 3.23], [6.078, 0.532, 1.548], [8.078, 2.313, 6.848], [5.865, 0.182, 9.674], [2.131, 1.78, 9.718], [9.308, 7.939, 3.372], [5.823, 2.416, 3.823], [3.05, 7.18, 9.07], [8.69, 9.042, 1.36], [2.319, 6.993, 2.667], [1.797, 9.04, 1.588], [0.531, 1.549, 2.386], [9.14, 6.459, 8.624], [7.394, 4.025, 9.307], [0.178, 8.273, 9.113], [0.88, 9.65, 7.308], [9.542, 5.968, 2.074], [0.634, 6.805, 7.173], [9.503, 3.624, 3.944], [2.953, 5.718, 0.169], [5.95, 2.483, 0.001], [8.905, 4.425, 6.113], [4.099, 4.312, 2.175], [7.749, 8.468, 8.941], [1.928, 8.507, 4.922], [2.092, 3.198, 1.833], [2.457, 4.81, 8.421], [8.406, 1.765, 2.604], [5.716, 6.384, 5.91], [10.098, 0.12, 9.082], [10.244, 3.215, 7.571], [8.173, 1.883, 9.805], [8.095, 9.317, 6.003], [2.881, 1.39, 4.261], [5.721, 0.319, 7.33], [9.367, 0.276, 4.632], [4.016, 6.355, 4.25], [3.715, 0.356, 8.632], [2.247, 4.843, 3.621], [6.982, 8.014, 2.709], [4.049, 1.168, 0.422], [5.043, 4.182, 5.155], [4.757, 4.257, 8.207], [10.314, 3.265, 0.908], [3.521, 5.5, 6.47], [6.877, 5.393, 0.699], [9.542, 5.951, 4.516], [0.813, 6.084, 9.534], [6.955, 0.057, 4.331], [4.625, 7.481, 0.533], [6.723, 4.628, 3.501]]}}, "structure_relaxed_by_dft": {"cubic_cell_side_angstrom": 10.409, "positions_angstrom": {"Al": [[9.839, 1.869, 3.778], [6.815, 1.203, 2.983]], "B": [[7.886, 7.132, 8.727], [7.166, 2.716, 9.819], [8.956, 3.107, 6.78], [5.863, 3.794, 4.074], [8.212, 8.391, 2.455], [5.088, 0.245, 8.429], [0.799, 2.769, 1.661], [2.14, 2.027, 5.088], [3.136, 8.94, 4.557], [2.171, 5.826, 9.323], [3.202, 1.074, 9.705], [9.355, 6.568, 3.272], [3.613, 6.865, 10.268], [3.64, 4.753, 7.683], [9.155, 4.629, 4.786], [2.51, 8.309, 2.408], [4.607, 5.595, 5.46], [0.079, 6.855, 8.399], [8.183, 10.254, 5.011], [6.87, 5.248, 9.823], [2.85, 4.094, 2.596], [5.529, 1.067, 0.369], [0.254, 9.409, 8.434], [2.826, 6.075, 3.569]], "Ca": [[9.461, 0.711, 0.722], [7.907, 0.218, 7.991], [2.678, 0.636, 2.203], [5.477, 6.215, 2.378], [1.22, 1.343, 7.633], [1.289, 4.473, 6.159], [9.828, 4.147, 9.333], [8.219, 4.031, 1.988], [6.611, 4.633, 6.995], [4.707, 1.41, 5.591], [3.862, 3.621, 0.018], [0.169, 7.536, 0.852], [10.229, 8.359, 5.565], [2.703, 7.977, 6.969], [6.143, 8.434, 5.221], [6.452, 8.731, 0.423]], "O": [[0.802, 2.285, 4.937], [2.695, 2.484, 6.29], [4.061, 9.294, 5.482], [6.749, 6.254, 8.878], [3.479, 8.999, 3.165], [6.047, 0.509, 1.556], [7.878, 2.34, 6.82], [5.844, 0.189, 9.614], [2.052, 1.723, 9.737], [9.246, 7.971, 3.377], [5.846, 2.437, 3.786], [2.996, 7.109, 9.02], [8.642, 9.015, 1.322], [2.299, 6.938, 2.629], [1.772, 8.979, 1.518], [0.556, 1.563, 2.327], [9.048, 6.381, 8.539], [7.384, 4.027, 9.288], [0.133, 8.181, 9.048], [0.982, 9.52, 7.275], [9.393, 5.989, 2.081], [0.629, 6.695, 7.115], [9.4, 3.65, 3.918], [2.911, 5.671, 0.198], [5.963, 2.474, 0.033], [8.824, 4.4, 6.102], [4.107, 4.334, 2.24], [7.692, 8.43, 8.86], [1.924, 8.422, 4.86], [2.122, 3.214, 1.804], [2.413, 4.708, 8.408], [8.393, 1.761, 2.549], [5.662, 6.377, 5.944], [10.069, 0.096, 8.975], [10.153, 3.052, 7.451], [8.177, 1.878, 9.731], [8.148, 9.309, 6.012], [2.93, 1.358, 4.211], [5.695, 0.192, 7.263], [9.38, 0.404, 4.681], [3.964, 6.336, 4.272], [3.696, 0.431, 8.566], [2.204, 4.814, 3.645], [6.928, 8.024, 2.707], [4.042, 1.195, 0.42], [5.026, 4.17, 5.148], [4.727, 4.204, 8.215], [10.276, 3.332, 0.898], [3.479, 5.443, 6.472], [6.704, 5.361, 0.71], [9.419, 5.977, 4.53], [0.766, 5.997, 9.489], [6.976, 0.086, 4.343], [4.542, 7.488, 0.554], [6.709, 4.68, 3.519]]}}, "run_times": ["melt and quench on the learned potential PET-MAD-S 1.6 (with VASP's single points, to correct its pressure), 6 runs (97 to 104 atoms): 2,837 to 10,269 s each on 4 vCPUs (AMD EPYC, Intel Xeon).", "r²SCAN+rVV10 relaxation in VASP, 6 runs (97 to 104 atoms): 377 to 846 s each on 16 vCPUs (AMD EPYC, Intel Xeon).", "r²SCAN response to a field in VASP, 4 runs (97 to 104 atoms): 661 to 1,809 s each on 16 vCPUs (AMD EPYC, Intel Xeon).", "r²SCAN+rVV10 force constants in VASP, 4 runs (97 to 104 atoms): 599 to 1,146 s each on 16 vCPUs (AMD EPYC).", "r²SCAN+rVV10 elastic constants in VASP, 5 runs (97 to 104 atoms): 866 to 1,236 s each on 16 vCPUs (AMD EPYC, Intel Xeon).", "HSE06 levels in VASP, 4 runs (97 to 104 atoms): 121 to 234 s each on 16 vCPUs (AMD EPYC, Intel Xeon).", "r²SCAN optical spectrum in VASP, 4 runs (97 to 104 atoms): 388 to 725 s each on 16 vCPUs (AMD EPYC, Intel Xeon).", "r²SCAN+rVV10 elastic constants in VASP, with no result: 778 s on 16 vCPUs (AMD EPYC)."]}